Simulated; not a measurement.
{"formula": "Cu4Zr7S16", "space_group": "R3m", "property": "point defect", "of": {"defect": "Sm on Cu's site", "site": ["Cu", "3a", 0, 0, 0.2866]}, "method": {"name": "r²SCAN supercell at one k-point, searched from several starting structures in PBEsol, corrected for its size, and set against HSE06's band edges, with the 4f electrons of Sm held in the core, as many as Sm³⁺ has", "program": "VASP 6.6.1, with our DFT code for the band edges and the permittivity, and pydefect 0.10.1 for the correction", "known_error": "This sort of defect wasn't checked systematically, but donors' levels deeper than 0.1 eV were 0.4 eV from measured ones on average, and anion vacancies' 0.6 eV; any level at which the 4f shell of Sm gains or loses an electron is missing, and so is any charge that needs one; formation energies were 0.5 eV off for Schottky and Frenkel pairs, nearly all in halides, and a like calculation of neutral oxygen vacancies was 0.8 eV off."}, "notes": ["The competing phases have Sm only as trivalent, so a real phase with another valence could raise the defect's least cost.", "Only the nearest neighbours are listed, so longer bonds may be left out.", "The remaining notes are on the crystal's structure and ground state.", "r²SCAN puts Cu's and Ag's filled d levels too high, so such a compound's gap is typically 0.6 to 1.1 eV too narrow, and can close."], "caution": "Some of these results are doubtful; see the notes after them.", "structure": {"cell": {"a": 7.424, "c": 35.788}, "sites": [["Cu", "3a", 0, 0, 0], ["Cu", "3a", 0, 0, 0.119], ["Cu", "3a", 0, 0, 0.2866], ["Cu", "3a", 0, 0, 0.6202], ["Zr", "3a", 0, 0, 0.8099], ["Zr", "9b", 0.1616, 0.8384, 0.3891], ["Zr", "9b", 0.1676, 0.8324, 0.8931], ["S", "3a", 0, 0, 0.1845], ["S", "3a", 0, 0, 0.4304], ["S", "3a", 0, 0, 0.6838], ["S", "3a", 0, 0, 0.9341], ["S", "9b", 0.1612, 0.8388, 0.7658], ["S", "9b", 0.1678, 0.8322, 0.2642], ["S", "9b", 0.1694, 0.8306, 0.0176], ["S", "9b", 0.1743, 0.8257, 0.5178]], "relaxed_in": "r²SCAN", "starting_structure": "a guess, made by putting other elements into another crystal's structure, and relaxing or resizing it with learned potentials"}, "values": {"host_band_gap_eV": 1.09, "stable_charges": [2, 1, 0], "further_charges_may_be_stable": true, "transition_levels": [{"charges": "+2/+1", "above_valence_band_eV": 1.06, "below_conduction_band_eV": 0.03, "kind": "shallow donor"}, {"charges": "+1/0", "above_valence_band_eV": 1.08, "below_conduction_band_eV": 0.01, "kind": "shallow donor"}], "formation_energy_with_fermi_level_at_valence_band_top_eV": {"+2": -1.82, "+1": -0.76, "0": 0.32}, "formation_energy_with_fermi_level_in_mid_gap_eV": -0.73, "growth_for_these_energies": {"favours_the_defect": "most", "chemical_potentials_from_elements_at_0_K_eV": {"Sm": -4.91, "Cu": -0.01}, "in_equilibrium_with": ["solid CuZr₄S₈ from the Materials Project", "solid CuZr₂S₄ from the Materials Project", "solid Sm₂ZrS₅ from the Materials Project"]}}, "ground_state": {"method": "r²SCAN", "program": "our DFT code", "energy_above_hull_meV_per_atom": 0, "magnetic_order": "none"}, "notes_on_the_results": {"notes": ["Charges from +2 to 0 were calculated, in a supercell of 81 atoms whose images lie 12.7 Å apart. There, at one mean-value k-point, away from Γ, VASP relaxed twelve defect structures with PBEsol, and then, with r²SCAN, the best at each charge that the defect held. A relaxation stops, often at its first step in the second functional, once it is predicted to gain under 4 meV more in the first or 8 meV in the second, and that gain is counted. One that runs out of steps may have up to 50 meV left. The size correction (after Kumagai and Oba) uses a static permittivity of 18 to 30 by axis, from our DFT code's perturbation theory with r²SCAN. That functional gives this crystal a direct gap of only 0.46 eV, so the permittivity is a rough one, from a coarse k-mesh that avoids the points of high symmetry. Of three sites it is on the one that is lowest at a charge of +2, by 0.56 and 0.65 eV in PBEsol. Its other charges were started only there, and on another site its levels may differ. Of the four sites that Cu has, only three were calculated.", "Aligned by the mean electrostatic potential, HSE06's valence-band top lies 0.50 eV below r²SCAN's, and its conduction-band bottom 0.13 eV above r²SCAN's, whose gap is 0.46 eV with the supercell's settings. Unless it is said below, a deep level stays put while those edges move, so its depth changes by that edge's shift.", "The level (+2/+1) is shallow: no deeper state of its electron was found by a search that began in PBEsol, and a hydrogen-like model with a calculated band mass of 0.37 free-electron masses binds it by roughly 0.031 eV. The level (+1/0) is shallow: no deeper state of its electron was found by a search that began in PBEsol, and a hydrogen-like model with a calculated band mass of 0.37 free-electron masses binds it by under 0.01 eV.", "At a charge of +2, it has 6 S at 2.74 Å, where Cu had 3 S at 2.30 Å, and lies 0.8 Å off the site.", "The 4f electrons of Sm are held in the core, so any band edge, level or trapping that they would bring is left out. No run was made at a negative charge, since the search stops where PBEsol shows no level of the defect's own for more electrons, so such a state isn't ruled out.", "With the Fermi level less than 0.91 eV above the valence-band top its energy is below zero, so it would form until it had pushed the Fermi level back."]}, "run_times": {"this_property": ["Our DFT code, r²SCAN single point (27 atoms, 25 k-points): 12 s on 4 vCPUs (AMD EPYC).", "Our DFT code, HSE06 single point (27 atoms, 32 k-points): 97 s on 32 vCPUs (Intel Xeon).", "Our DFT code, r²SCAN single point with band energies (27 atoms, 32 k-points, bands at 4 k-points): 12 s on 4 vCPUs (AMD EPYC).", "Our DFT code, r²SCAN DFPT permittivity and Born charges with their ground state (27 atoms, 25 k-points): 15 min on 16 vCPUs (AMD EPYC).", "Our DFT code, r²SCAN DFPT Γ-point phonons with their ground state (27 atoms, 25 k-points): 4.1 h on 16 vCPUs (Intel Xeon).", "pydefect, finite-size charge corrections, 8 runs: 2 to 3 s each on 4 vCPUs (AMD EPYC), summing to 22 s.", "Its runs, timed or not, include those on the perfect crystal, and any on an element, but not those behind its hull of competing phases."]}}